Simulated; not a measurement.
{"material": "amorphous Sb₄₁Ge₂₆Te₃₃", "family": "selector and phase-change alloys", "design": {"base": "Sb", "second": "Ge", "second_percent": 26, "third": "Te", "third_percent": 33, "fourth": null, "fourth_percent": 0}, "nominal_atomic_percent": {"Ge": 26.0, "Sb": 41.0, "Te": 33.0}, "method": "One cell of this glass, which learned potentials quenched from the melt and DFT then relaxed. One cell's values scatter about the glass's. The melts were cooled under a load, which was chosen to bring six trial glasses near their measured densities. So fast a quench leaves more disorder than a real glass has, and the composition may really crystallise or unmix. VASP then calculated the cells in r²SCAN+rVV10 at one k-point, without spin. A cell counts as relaxed if no force is over 0.15 eV/Å. A learned potential proposes how the ions follow a strain or a field, and directions in which it slides are pinned. That can leave one cell's modulus a fifth too high. The moduli are Voigt's averages, an upper bound. Neighbours are counted within 0.4 Å of the sum of their covalent radii but not across four-membered rings, and their means are over the atoms. The mean bond length averages each kind of bond's median. The formation energy is from the elements' crystals and molecules, whose runs had their own cutoff and k-meshes, with no correction. The electrons' responses are plain r²SCAN's. The spectrum is of independent electrons on a finer mesh, with the empty bands raised by HSE06's shift. Tauc's line is fitted where α is 100,000 to 400,000 per cm. The index is at 1550 nm, from that spectrum alone. The index leaves out the defects' absorption, below the Tauc gap or under 0.25 eV in r²SCAN. A nearly gapless cell's index can be a fifth from the others'.", "check_against_measurements": {"summary": "Against measurements on chalcogenide films and glasses, this method's mean error, and its root-mean-square error in a change, were: density 3% low and 4% (32 cases, and 1 with no value); Young's modulus 14% low and 20% (32 cases); index 7% high and 11% (18 cases); dielectric constant κ 4% high and 24% (8 cases, and 2 with no value); Tauc gap 22% low and 29% (27 cases). Over amorphous materials of all sorts, they were 1% high and 2% for 50 bond lengths, and 1% high and 13% for 53 coordination numbers. Between like materials the Tauc gap did no better than predicting no change. There were too few cases to judge dielectric constant κ. No formation energy or thermal conductivity was compared.", "properties": {"density": {"bar": "met", "least_change_taken_as_resolved": "10%"}, "Young's modulus": {"bar": "missed, with an error in a change of 20%, against a bar of 13% and 44% for predicting no change", "least_change_taken_as_resolved": "22%"}, "refractive index": {"bar": "missed, with an error in a change of 11%, against a bar of 3.5% and 22% for predicting no change", "least_change_taken_as_resolved": "13%"}, "mean bond length": {"bar": "missed, with an error in a change of 2.7% among films, against a bar of 2% and 22% for predicting no change", "least_change_taken_as_resolved": "4%"}, "mean coordination number": {"bar": "missed, with an error in a change of 13% (15% among films), against a bar of 10% and 69% for predicting no change", "least_change_taken_as_resolved": "17%"}}, "failed": {"Tauc gap, between like materials": "an error in a change of 29%, against a bar of 9% and 24% for predicting no change"}}, "atoms_in_the_cell": {"Ge": 25, "Sb": 40, "Te": 32}, "density_g_per_cm3": 5.859, "youngs_modulus_gpa": 34.835, "mean_coordination": 2.969, "mean_bond_length_angstrom": 2.764, "formation_energy_ev_per_atom": 0.074, "refractive_index": 5.409, "bulk_modulus_gpa": 24.214, "shear_modulus_gpa": 13.821, "hse06_gap_between_levels_at_gamma_ev": 0.539, "failures": ["It gave no response to a field. Its gap in r²SCAN is under 0.25 eV, which is too narrow for a finite field."], "structure_from_the_learned_potential": {"cubic_cell_side_angstrom": 14.429, "positions_angstrom": {"Ge": [[13.978, 3.37, 12.67], [11.997, 10.149, 9.36], [2.551, 4.423, 0.658], [0.658, 9.426, 4.439], [5.029, 10.77, 10.888], [12.392, 3.899, 10.681], [0.414, 7.351, 9.618], [11.86, 2.288, 8.742], [0.466, 0.36, 9.901], [10.074, 5.013, 13.184], [8.488, 10.932, 0.485], [11.741, 13.42, 1.83], [10.873, 2.302, 3.412], [1.622, 7.401, 13.165], [2.804, 7.678, 9.109], [9.347, 8.678, 4.598], [1.09, 10.158, 6.802], [3.789, 8.298, 13.916], [1.545, 4.925, 12.858], [7.737, 0.538, 1.722], [10.303, 7.466, 6.506], [0.262, 8.678, 11.601], [5.359, 8.62, 12.017], [13.757, 8.867, 8.047], [12.71, 7.357, 6.439]], "Sb": [[13.096, 12.755, 9.752], [2.886, 3.792, 10.788], [3.698, 6.431, 3.612], [6.279, 6.592, 5.039], [0.717, 4.998, 2.526], [3.885, 12.532, 12.51], [0.15, 4.719, 9.301], [2.201, 13.284, 4.347], [9.608, 9.117, 8.452], [4.67, 6.097, 0.918], [8.152, 10.524, 6.084], [1.485, 1.527, 12.097], [11.251, 6.317, 11.162], [7.394, 11.478, 9.927], [4.965, 4.687, 6.968], [3.297, 10.286, 8.825], [3.316, 10.793, 0.454], [5.693, 0.661, 9.653], [8.005, 8.477, 12.434], [11.344, 9.946, 3.419], [1.04, 0.866, 2.378], [12.166, 14.093, 12.175], [3.538, 1.814, 8.075], [6.294, 11.723, 3.878], [11.774, 5.527, 0.755], [2.958, 9.176, 3.204], [7.089, 3.815, 3.61], [7.358, 3.992, 10.833], [11.251, 3.43, 6.383], [13.714, 4.946, 6.565], [8.28, 7.406, 2.507], [13.228, 3.023, 0.868], [13.164, 7.716, 3.881], [4.321, 3.32, 4.457], [0.381, 10.706, 0.243], [0.25, 12.71, 6.7], [3.917, 10.886, 5.29], [10.208, 13.294, 5.872], [8.617, 6.933, 10.034], [8.061, 13.759, 11.58]], "Te": [[10.664, 1.272, 0.765], [0.068, 11.599, 2.995], [0.368, 7.725, 0.954], [8.439, 1.403, 4.356], [6.38, 13.374, 13.786], [5.214, 2.667, 12.164], [4.524, 0.682, 5.643], [1.335, 10.969, 10.85], [3.324, 1.899, 0.992], [10.305, 8.79, 0.89], [2.456, 13.603, 8.647], [0.936, 2.797, 4.374], [9.388, 2.618, 12.239], [9.14, 5.188, 7.019], [7.591, 2.343, 8.472], [11.916, 11.104, 6.272], [10.223, 5.219, 3.064], [4.896, 6.663, 10.322], [2.69, 6.44, 6.804], [12.324, 0.091, 4.35], [14.25, 1.731, 7.79], [6.393, 12.978, 7.748], [5.191, 13.974, 2.541], [10.772, 14.261, 8.761], [12.3, 9.542, 12.065], [10.194, 12.154, 12.71], [5.848, 8.924, 6.712], [14.371, 13.593, 13.828], [6.757, 3.113, 0.962], [7.671, 5.953, 13.696], [9.286, 12.454, 2.673], [6.311, 9.741, 1.865]]}}, "structure_relaxed_by_dft": {"cubic_cell_side_angstrom": 14.506, "positions_angstrom": {"Ge": [[14.186, 3.574, 12.706], [12.187, 10.012, 9.535], [2.658, 4.545, 0.654], [0.581, 9.563, 4.434], [5.01, 10.849, 11.032], [12.534, 3.98, 10.692], [0.477, 7.298, 9.615], [11.896, 2.224, 8.803], [0.287, 0.401, 9.987], [10.114, 5.032, 13.201], [8.494, 10.927, 0.554], [11.646, 13.558, 1.84], [10.953, 2.281, 3.422], [1.781, 7.512, 13.273], [2.906, 7.678, 9.218], [9.379, 8.706, 4.636], [1.21, 10.14, 6.791], [3.869, 8.506, 14.109], [1.725, 5.06, 12.889], [7.779, 0.566, 1.773], [10.351, 7.577, 6.623], [0.373, 8.609, 11.625], [5.439, 8.736, 12.209], [13.921, 8.859, 8.041], [12.768, 7.35, 6.453]], "Sb": [[13.051, 12.637, 9.635], [2.987, 3.902, 10.794], [3.644, 6.612, 3.7], [6.254, 6.757, 4.997], [0.677, 5.01, 2.422], [3.906, 12.753, 12.583], [0.188, 4.701, 9.219], [2.218, 13.372, 4.368], [9.706, 9.37, 8.557], [4.712, 6.292, 1.036], [7.993, 10.484, 6.062], [1.517, 1.689, 12.036], [11.326, 6.389, 11.19], [7.399, 11.478, 10.031], [5.156, 4.77, 6.889], [3.378, 10.329, 8.937], [3.323, 11.05, 0.471], [5.681, 0.584, 9.696], [8.081, 8.553, 12.593], [11.388, 10.014, 3.455], [0.99, 0.928, 2.2], [12.239, 13.951, 12.11], [3.479, 1.726, 8.105], [6.251, 11.787, 3.842], [11.822, 5.618, 0.666], [2.922, 9.37, 3.194], [7.175, 3.841, 3.61], [7.417, 4.018, 10.842], [11.212, 3.417, 6.438], [13.69, 4.879, 6.521], [8.387, 7.398, 2.502], [13.437, 3.223, 0.817], [13.174, 7.783, 3.872], [4.369, 3.364, 4.463], [0.369, 10.876, 0.293], [0.333, 12.69, 6.752], [3.848, 11.081, 5.346], [10.242, 13.244, 5.928], [8.714, 7.122, 10.12], [8.196, 13.711, 11.703]], "Te": [[10.493, 1.28, 0.847], [0.008, 11.786, 3.011], [0.376, 7.754, 0.919], [8.467, 1.44, 4.4], [6.433, 13.376, 13.851], [5.248, 2.725, 12.181], [4.538, 0.72, 5.653], [1.3, 10.986, 10.871], [3.28, 1.928, 0.851], [10.356, 8.838, 0.893], [2.383, 13.654, 8.781], [0.924, 2.743, 4.296], [9.434, 2.648, 12.286], [9.191, 5.265, 7.151], [7.613, 2.279, 8.565], [11.966, 11.086, 6.306], [10.338, 5.232, 3.024], [4.885, 6.69, 10.647], [2.735, 6.271, 6.972], [12.304, 0.045, 4.463], [14.239, 1.639, 7.723], [6.547, 13.032, 7.836], [5.069, 14.039, 2.507], [10.708, 14.194, 8.744], [12.465, 9.416, 12.198], [10.266, 12.055, 12.886], [6.011, 8.727, 7.041], [0.077, 13.603, 13.643], [6.753, 3.097, 0.96], [7.746, 5.979, 13.808], [9.217, 12.549, 2.707], [6.311, 9.732, 1.914]]}}, "run_times": ["melt and quench on a learned NEP in LAMMPS, and an anneal on PET-MAD-S 1.6, 6 runs (97 to 103 atoms): 919 to 1,229 s each on 4 vCPUs (AMD EPYC).", "r²SCAN+rVV10 relaxation in VASP, 6 runs (97 to 103 atoms): 612 to 921 s each on 16 vCPUs (AMD EPYC, Intel Xeon).", "a step, with no result, 4 runs: 84 to 183 s each on 16 vCPUs (AMD EPYC, Intel Xeon).", "r²SCAN+rVV10 elastic constants in VASP, 6 runs (97 to 103 atoms): 682 to 989 s each on 16 vCPUs (AMD EPYC, Intel Xeon).", "HSE06 levels in VASP, 4 runs (97 to 103 atoms): 196 to 280 s each on 16 vCPUs (AMD EPYC, Intel Xeon).", "r²SCAN optical spectrum in VASP, 4 runs (97 to 103 atoms): 436 to 546 s each on 16 vCPUs (AMD EPYC, Intel Xeon)."]}